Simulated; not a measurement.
{"formula": "Ca2Mn2Zn15", "space_group": "R-3m", "property": "relaxed structure and formation energy", "method": {"name": "r²SCAN", "program": "dft", "known_error": "On magnetic metals in our tests, it missed measured formation enthalpies by 0.08 eV per atom and volumes by 2% on average. Its competing phases and elements may have used any of our builds. Put on one zero, their energies agreed within 0.13 meV per atom in nine of ten, but about one magnetic run in fifty ended in another state."}, "notes": ["A learned potential took the relaxation's first steps, and DFT finished it. No distortion of lower symmetry was looked for, except any that an order of spins or orbitals brings, so the crystal may be unstable against one.", "The hull is built from a list of measured and predicted phases of these elements, in the same method. Most of those were relaxed by a learned potential and then loosely by DFT, which in a few left the potential's cell as it was.", "In our tests the cohesive energies of 22 transition metals missed by 0.4 eV per atom on average, and a compound carries its elements' errors in proportion.", "The states at the Fermi level are averaged over about 0.1 eV.", "A label such as Zn1 counts that element's sites, in the structure's order.", "Our list of phases has no other structure of this formula, so none was compared.", "r²SCAN can give a metal moments that are too large, or that the real one lacks, and can choose the wrong order."], "caution": "Some of these results are doubtful; see the notes after them.", "structure": {"cell": {"a": 8.977, "c": 12.989}, "sites": [["Ca", "6c", 0, 0, 0.3423], ["Mn", "6c", 0, 0, 0.0977], ["Zn", "9d", 0.5, 0, 0.5], ["Zn", "18f", 0.2911, 0, 0], ["Zn", "18h", 0.1654, 0.8346, 0.4853]], "relaxed_in": "r²SCAN", "before_relaxation": {"source": "a calculated one from the Alexandria database", "space_group": "R-3m", "cell": {"a": 9.034, "c": 13.288}, "sites": [["Ca", "6c", 0, 0, 0.3384], ["Mn", "6c", 0, 0, 0.0984], ["Zn", "9d", 0.5, 0, 0.5], ["Zn", "18f", 0.2865, 0, 0], ["Zn", "18h", 0.1664, 0.8336, 0.4829]]}}, "values": {"formation_energy_eV_per_atom": -0.193, "energy_above_hull_meV_per_atom": 19, "cohesive_energy_eV_per_atom": 1.91, "band_gap_eV": 0.0, "states_at_fermi_level_per_eV_per_atom": 0.35, "unenhanced_sommerfeld_coefficient_mJ_per_K2_per_mol_of_atoms": 0.83, "density_g_per_cm3": 6.43, "volume_Å3_per_atom": 15.9, "magnetic_order": "antiferromagnetic", "kind_of_order_is_decided_in_this_method": true, "net_moment_μB_per_formula_unit": 0.0, "dimensions_of_bonding": 3, "is_polar": false, "nearest_neighbours_Å": {"Mn–Mn": 2.54, "Zn–Zn": 2.55, "Ca–Zn": 3.17}, "neighbours": {"Ca": "18 Zn at 3.17 to 3.45 Å and 1 Mn at 3.18 Å", "Mn": "1 Mn at 2.54 Å, 12 Zn (3 at 2.74, 3 at 2.83 and 6 at 2.90 Å) and 1 Ca at 3.18 Å", "Zn1": "8 Zn (4 at 2.55 and 4 at 2.61 Å), 2 Mn at 2.74 Å and 2 Ca at 3.45 Å [icosahedron]", "Zn2": "8 Zn (2 at 2.55, 2 at 2.61 and 4 at 2.72 Å), 2 Mn at 2.90 Å and 2 Ca at 3.20 Å [distorted icosahedron]", "Zn3": "8 Zn (2 at 2.60, 2 at 2.61 and 4 at 2.72 Å), 1 Mn at 2.83 Å and 3 Ca (1 at 3.17, 1 at 3.34 and 1 at 3.41 Å) [distorted icosahedron]"}, "lowest_mixture_of_other_formulas": [{"formula": "CaZn5", "space_group": "P6/mmm", "share_of_atoms": 0.509, "formation_energy_eV_per_atom": -0.263, "structure_is_from": "the Materials Project"}, {"formula": "Ca4Zn51", "space_group": "R-3", "share_of_atoms": 0.28, "formation_energy_eV_per_atom": -0.196, "structure_is_from": "the Materials Project"}, {"formula": "MnZn", "space_group": "Pm-3m", "share_of_atoms": 0.21, "formation_energy_eV_per_atom": -0.111, "structure_is_from": "the Materials Project"}], "energy_above_that_mixture_meV_per_atom": 19}, "notes_on_the_results": {"notes": ["The formation energy is relative to fcc Ca, antiferromagnetic δ-Mn (lower in r²SCAN than its usual form) and hcp Zn.", "In its magnetic order, a distortion shifts atoms by up to 0.01 Å, which is averaged out in the structure that is given."]}, "run_times": {"relaxation_and_ground_state": ["The learned potential PET-OMat, first guess at the structure, which DFT may not use (19 atoms): 11 s on 4 vCPUs (AMD EPYC).", "r²SCAN single point (19 atoms, 32 k-points, spin-polarised): 21 s on 4 vCPUs (Intel Xeon).", "r²SCAN single point, 13 runs (spin-polarised): from 9 s (19 atoms, 6×6×6 k-mesh, light settings) to 2.0 min (38 atoms, 108 k-points, light settings) on 16 vCPUs, summing to 6.7 min.", "r²SCAN relaxation, 2 runs (spin-polarised): 27 s (19 atoms, 112 k-points, 6 steps) and 32 s (38 atoms, 72 k-points, 5 steps) on 16 vCPUs.", "r²SCAN single point with band energies (38 atoms, 144 k-points, bands at 133 k-points, spin-polarised): 7.0 min on 16 vCPUs (Intel Xeon).", "Together these used 4.0 vCPU-hours."]}}